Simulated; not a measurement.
{"title": "The residual resistivity of FeSi2 (α phase) with vacancies on sites of Si, 6.2 for each 100 of all its sites, which is 9% of its Si sites", "composition, at.%": {"Fe": 35.6, "Si": 64.4}, "the perfect crystal": "FeSi2 (α phase), P4/mmm (123)", "series": ["The residual resistivity of FeSi2 (α phase) with vacancies on sites of Si", "The residual resistivity of FeSi2 (α phase) with defects, about 6 for each 100 of all the crystal's sites", "The residual resistivity of silicides with vacancies on sites of Si, about 6 for each 100 of all the crystal's sites"], "method": "The Kubo–Greenwood formula, summed by our own script on the levels and velocities of plane-wave PAW DFT in VASP 6.6.1, in PBEsol, r²SCAN and LDA, all on structures that PBEsol relaxed at 400 eV on 2×2×2 k-points. Each method has one self-consistent run on each cell, on 8 other inequivalent k-points, at 400 eV, with a Gaussian smearing of 0.1 eV and the PBE PAW datasets Si and Fe. The moments are collinear and began parallel, but were free to turn over, and no other magnetic order was tried. Each spin's resistivity is fitted alone, and the two are combined in parallel, as if no spin flipped. PBEsol comes first, since r²SCAN tends to overestimate metals' moments. Since weak moments are easily lost, each run's charge first settled without spin, and moments of 1.2 μB on each Fe then had 20 steps of plain mixing, before Pulay's. The atoms' relaxation lacked that care, and may have had smaller moments or none. The perfect crystal was run without spin, though r²SCAN gives it moments in some of our other runs. A periodic cell conducts perfectly by itself, so each one's conductivity, as a mean over directions, was summed with an added scattering rate η of 0.1 to 0.5 eV (a Lorentzian's half width), and fitted to 1/(ρ + aη) + cη. The result is the cells' mean ρ, and the extrapolation is our own. The atoms are at rest, so it leaves out phonons, as well as grain boundaries, surfaces, spin–orbit coupling and localisation beyond the cell.", "structures found by": "Three supercells of different shapes each had 64 Fe and 128 Si sites. In each, 12 random Si atoms were taken out. Each cell was shaken and relaxed on the learned potential PET-MAD, and PBEsol then relaxed its atoms and its cell. The disorder is frozen in, and wasn't annealed. We didn't calculate whether the crystal would hold so much, or would hold it in this form, so a real film may instead have other defects, clusters or a second phase.", "our tests": "We compared about 680 of our results with about 3 defects for each 100 sites, in PBEsol, with the dilute limit by another method and program, which they needn't match exactly. In hosts with ample carriers, about 530 defects with no spin gave a median of 0.99 times that limit, with four fifths between 0.78 and 1.22 times, and all between 0.3 and 2.5. Another 70 weak scatterers, whose limit is under 5 µΩ·cm, gave 0.8 to 2.3 times, and 34 that were run with spin 0.2 to 1.9. In semimetals and other hosts with few carriers, 46 gave 0.1 to 3.3 times. That leaves out the cases that we call unresolved and ten whose guests lay in another place, and no larger amount was compared. The functionals share these errors, so their spread is no bound on them.", "lab check": "This method narrowly passed its lab check on crystals. r²SCAN (or PBEsol, for three with moments) was off by a factor of 1.32 on average, where our limit for passing is 1.35, against the measured residual resistivities of 21 crystals with 2 to 26% of vacancies or solutes. It gave 0.6 to 1.3 times the measured value, but 3.5 times for one nitride whose perfect crystal is unstable. It put in the right order all ten pairs that differ only in amount, and whose measured values differ by over 20%. None had interstitials or exchanged atoms, and none was of NiAl, TiN, Ru, Mo, Rh or Ir.", "doubts": ["Its moments began parallel, and its electrons' spins never flip. Unaligned moments or spin–orbit coupling could raise the value. r²SCAN tends to overestimate metals' moments.", "Some of these results are doubtful; see the notes after them."], "results": {"PBEsol": {"the residual resistivity, in µΩ·cm": 146, "the same from each cell alone, µΩ·cm": [148, 145, 146], "the same from η of 0.2 to 0.6 eV, µΩ·cm": 159, "the same for each spin alone, along the starting moments and against them, as a mean over the cells with spin, µΩ·cm": [280, 310], "the same for the perfect crystal, which should give zero, µΩ·cm": 32.7, "states at the Fermi level, per eV and atom": 0.35, "the perfect crystal's states there": 0.36, "mean and largest size of an atom's moment, μB": [0.02, 1.46], "each cell's net moment and the sum of its atoms' moments' sizes, μB": [[4.1, 5.0], [1.1, 1.5], [1.7, 2.0]]}, "r²SCAN": {"the residual resistivity, in µΩ·cm": 161, "the same from each cell alone, µΩ·cm": [153, 167, 164], "the same from η of 0.2 to 0.6 eV, µΩ·cm": 174, "the same for each spin alone, along the starting moments and against them, as a mean over the cells with spin, µΩ·cm": [270, 400], "the same for the perfect crystal, which should give zero, µΩ·cm": 21.5, "states at the Fermi level, per eV and atom": 0.28, "the perfect crystal's states there": 0.35, "mean and largest size of an atom's moment, μB": [0.06, 2.32], "each cell's net moment and the sum of its atoms' moments' sizes, μB": [[8.5, 13.0], [4.0, 9.2], [4.5, 8.3]]}, "LDA": {"the residual resistivity, in µΩ·cm": 147, "the same from each cell alone, µΩ·cm": [150, 146, 144], "the same from η of 0.2 to 0.6 eV, µΩ·cm": 160, "the same for each spin alone, along the starting moments and against them, as a mean over the cells with spin, µΩ·cm": [280, 310], "the same for the perfect crystal, which should give zero, µΩ·cm": 38.4, "states at the Fermi level, per eV and atom": 0.36, "the perfect crystal's states there": 0.36, "mean and largest size of an atom's moment, μB": [0.01, 0.99], "each cell's net moment and the sum of its atoms' moments' sizes, μB": [[2.9, 3.3], [1.0, 1.2], [1.4, 1.6]]}}, "the methods' range, as % of their mean": 10, "the resistivity over the number of defects for each 100 of all the sites, µΩ·cm": {"PBEsol": 23, "r²SCAN": 26, "LDA": 24}, "each element's rough share of the states at the Fermi level within the atoms' spheres, in PBEsol, %": {"Fe": 84, "Si": 16}, "the relaxed cells, in PBEsol": {"density, g/cm³": 4.89, "the perfect crystal's density, g/cm³": 5.08, "swelling over the perfect crystal with as many sites, % by volume (unsure by 0.5 points or more)": -1.1, "the largest principal strain of any cell against the perfect crystal, at equal volumes, % (unsure by up to 2 points)": 0.3, "rms move of the atoms from their sites, Å": 0.14, "shortest and typical distance from an atom of the first element to the nearest of the second, Å": {"Fe–Fe": [2.27, 2.64], "Fe–Si": [2.19, 2.29], "Si–Si": [2.32, 2.35]}}, "the first cell": {"vectors, Å": [[-2.653, 8.002, -10.189], [2.672, -7.986, -10.181], [-13.323, -2.668, 0.014]], "atoms, Å": [["Si", -12.1, 1.33, -11.53], ["Si", -12.0, 1.34, -13.88], ["Si", -11.84, 1.35, -6.45], ["Si", -11.95, 1.35, -8.77], ["Si", -9.32, -6.64, -11.55], ["Si", -9.32, -6.63, -13.88], ["Si", -9.2, -3.99, -16.62], ["Si", -11.98, 4.01, -8.76], ["Si", -9.29, -1.32, -16.63], ["Si", -9.32, -1.3, -18.96], ["Si", -9.29, -6.67, -6.48], ["Si", -9.32, -6.66, -8.81], ["Si", -9.44, -3.97, -11.54], ["Si", -9.34, -4.0, -13.88], ["Si", -9.3, -3.97, -6.48], ["Si", -9.28, -3.97, -8.8], ["Si", -11.98, 4.0, -11.54], ["Si", -9.32, -4.0, -3.69], ["Si", -9.35, -1.32, -11.56], ["Si", -9.29, -1.32, -13.89], ["Si", -9.29, -1.19, -6.47], ["Si", -9.17, -1.3, -8.81], ["Si", -9.3, -1.35, -1.36], ["Si", -9.31, -1.33, -3.7], ["Si", -9.33, 1.35, -11.55], ["Si", -9.31, 1.34, -13.89], ["Si", -9.26, 1.36, -8.77], ["Si", -6.65, -6.66, -11.58], ["Si", -6.62, -6.64, -13.94], ["Si", -9.24, 3.97, -8.65], ["Si", -6.68, -1.28, -16.64], ["Si", -6.59, -1.3, -18.96], ["Si", -6.51, -6.66, -6.45], ["Si", -6.61, -6.61, -8.79], ["Si", -6.67, -3.99, -11.58], ["Si", -6.65, -3.97, -13.9], ["Si", -6.64, -3.98, -6.48], ["Si", -6.63, -3.84, -8.83], ["Si", -9.29, 4.02, -11.53], ["Si", -6.65, -3.98, -3.69], ["Si", -6.62, -1.34, -11.54], ["Si", -6.52, -1.35, -13.88], ["Si", -6.67, -1.3, -6.49], ["Si", -6.64, -1.34, -1.36], ["Si", -6.65, -1.3, -3.72], ["Si", -6.63, 1.37, -11.62], ["Si", -6.62, 1.32, -13.98], ["Si", -6.81, 1.45, -6.5], ["Si", -6.65, 1.21, -8.84], ["Si", -3.97, -6.66, -11.55], ["Si", -6.66, 1.4, -3.71], ["Si", -6.63, 4.01, -8.73], ["Si", -3.95, -3.95, -11.66], ["Si", -3.84, -3.78, -14.05], ["Si", -3.76, -1.54, -16.45], ["Si", -3.8, -1.32, -18.93], ["Si", -3.94, -6.62, -8.76], ["Si", -4.0, -4.13, -6.47], ["Si", -3.98, -3.99, -8.82], ["Si", -6.6, 4.03, -11.55], ["Si", -6.63, 4.02, -13.89], ["Si", -3.94, -1.33, -11.66], ["Si", -4.02, -1.34, -6.5], ["Si", -4.1, -1.31, -8.86], ["Si", -3.97, -1.32, -1.37], ["Si", -4.0, -1.29, -3.72], ["Si", -3.98, 1.36, -11.57], ["Si", -3.97, 1.24, -13.91], ["Si", -4.02, 1.37, -6.49], ["Si", -3.99, 1.34, -8.83], ["Si", -1.3, -6.66, -11.58], ["Si", -4.0, 1.47, -3.74], ["Si", -3.86, 3.99, -11.55], ["Si", -3.97, 3.98, -13.9], ["Si", -4.18, 4.24, -6.26], ["Si", -4.02, 4.13, -8.71], ["Si", -1.28, -3.94, -11.59], ["Si", -1.58, -1.55, -14.24], ["Si", -4.1, 1.33, -16.7], ["Si", -1.18, -6.64, -8.85], ["Si", -1.35, -4.0, -6.49], ["Si", -1.29, -3.98, -8.84], ["Si", -1.23, -1.32, -11.71], ["Si", -1.34, -1.31, -6.49], ["Si", -1.35, -1.31, -8.83], ["Si", -1.32, -1.36, -1.35], ["Si", -1.34, -1.33, -3.7], ["Si", -1.31, 1.49, -11.56], ["Si", -1.35, 1.32, -13.91], ["Si", -1.34, 1.36, -6.48], ["Si", -1.31, 1.32, -8.82], ["Si", 1.36, -6.63, -11.54], ["Si", -1.35, 1.38, -3.72], ["Si", -1.33, 3.99, -13.87], ["Si", -14.64, 1.35, -6.51], ["Si", -14.64, 1.35, -8.85], ["Si", -11.96, -6.51, -11.57], ["Si", 1.26, -3.96, -13.92], ["Si", -12.04, -4.0, -16.63], ["Si", -14.74, 4.04, -8.8], ["Si", -1.35, 1.25, -16.64], ["Si", 1.33, -4.03, -6.49], ["Si", 1.35, -4.08, -8.84], ["Si", -12.0, -4.01, -13.9], ["Si", -11.99, -3.98, -6.51], ["Si", -11.98, -3.98, -8.86], ["Si", -14.63, 3.89, -11.55], ["Si", -11.97, -4.01, -3.7], ["Si", -11.98, -1.4, -11.53], ["Si", -11.99, -1.36, -13.88], ["Si", -11.97, -1.3, -6.45], ["Si", -11.97, -1.32, -8.79], ["Si", -11.97, -1.37, -1.38], ["Si", -11.97, -1.32, -3.71], ["Si", -12.02, -1.36, -16.66], ["Si", -12.11, -1.32, -19.02], ["Fe", -13.3, 0.01, -15.29], ["Fe", -13.28, -0.01, -10.11], ["Fe", -13.31, 0.01, -5.09], ["Fe", -13.28, 2.71, -10.1], ["Fe", -13.28, 5.35, -10.16], ["Fe", -10.63, -7.95, -10.25], ["Fe", -10.61, -5.33, -15.32], ["Fe", -10.62, -5.32, -10.11], ["Fe", -10.65, -5.33, -5.12], ["Fe", -10.65, -2.65, -15.29], ["Fe", -10.61, -2.6, -10.09], ["Fe", -10.64, -2.67, -5.1], ["Fe", -10.66, 0.01, -15.28], ["Fe", -10.64, 0.03, -10.17], ["Fe", -10.65, -0.02, -5.03], ["Fe", -10.63, 2.69, -10.19], ["Fe", -10.62, 5.33, -10.13], ["Fe", -7.97, -7.98, -10.17], ["Fe", -7.99, -5.31, -15.17], ["Fe", -7.96, -5.32, -10.18], ["Fe", -8.0, -5.33, -5.09], ["Fe", -8.01, -2.63, -15.21], ["Fe", -7.99, -2.67, -10.26], ["Fe", -7.99, -2.67, -5.07], ["Fe", -7.99, -0.01, -15.2], ["Fe", -7.98, 0.03, -10.29], ["Fe", -7.96, 0.0, -5.03], ["Fe", -7.95, 2.69, -10.21], ["Fe", -5.28, -5.23, -15.19], ["Fe", -7.96, 5.36, -10.17], ["Fe", -5.31, -7.99, -10.19], ["Fe", -5.31, -5.32, -10.2], ["Fe", -8.01, 2.71, -15.21], ["Fe", -5.45, -2.75, -15.39], ["Fe", -5.27, -2.69, -10.28], ["Fe", -5.32, -2.66, -5.08], ["Fe", -5.27, -0.06, -15.31], ["Fe", -5.29, 0.03, -10.26], ["Fe", -5.31, 0.01, -5.11], ["Fe", -5.28, 2.69, -15.24], ["Fe", -5.32, 2.68, -10.16], ["Fe", -5.37, 2.61, -5.15], ["Fe", -5.3, 5.32, -10.23], ["Fe", -2.65, -7.97, -10.16], ["Fe", -2.64, -5.3, -10.24], ["Fe", -3.91, -3.89, -16.61], ["Fe", -2.65, -2.65, -10.15], ["Fe", -2.67, -2.66, -5.12], ["Fe", -2.68, 0.08, -15.31], ["Fe", -2.65, 0.0, -10.25], ["Fe", -2.66, 0.01, -5.09], ["Fe", -2.66, 2.7, -15.32], ["Fe", -2.68, 2.67, -10.11], ["Fe", -2.66, 2.68, -5.17], ["Fe", -2.67, 5.35, -10.15], ["Fe", 0.0, -7.98, -10.28], ["Fe", 0.02, -5.28, -10.26], ["Fe", 0.07, -2.66, -15.3], ["Fe", 0.01, -2.64, -10.15], ["Fe", 0.0, -2.64, -5.12], ["Fe", 0.01, 0.01, -15.23], ["Fe", -0.02, 0.02, -10.19], ["Fe", -13.32, -2.66, -5.07], ["Fe", -13.28, -2.69, -0.11]]}, "notes_on_the_results": {"doubts": ["The perfect crystal should give zero, but gives 33 µΩ·cm in PBEsol, 22 µΩ·cm in r²SCAN and 38 µΩ·cm in LDA, as the fit can take low transitions between a crystal's own bands for scattering. This value may be too high by about as much.", "The perfect crystal has few or slow carriers, which so few k-points sample poorly, so with few or weak defects the value may be off severalfold.", "A relaxation stopped early, with forces of up to 0.09 eV/Å and pressures of up to 0.2 GPa."]}, "run_times": ["relaxations with the learned potential PET-MAD, and not DFT, 4 runs (180 to 192 atoms): 26 to 53 s each on 4 vCPUs (AMD EPYC, Intel Xeon).", "PBEsol test for moments, in VASP, 4 runs (180 to 192 atoms): 927 to 2,102 s each on 32 vCPUs (AMD EPYC, Intel Xeon).", "PBEsol relaxation, in VASP, 7 runs (180 to 192 atoms): 864 to 7,682 s each on 32 vCPUs (AMD EPYC, Intel Xeon).", "r²SCAN single point with optical matrix elements, in VASP, 6 runs (180 to 192 atoms): 1,691 to 12,073 s each on 32 vCPUs (AMD EPYC, Intel Xeon).", "PBEsol single point with optical matrix elements, in VASP, 6 runs (180 to 192 atoms): 963 to 4,915 s each on 32 vCPUs (AMD EPYC, Intel Xeon).", "LDA single point with optical matrix elements, in VASP, 6 runs (180 to 192 atoms): 858 to 3,657 s each on 32 vCPUs (AMD EPYC, Intel Xeon)."]}